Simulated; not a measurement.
{"formula": "Ca8InSn2", "space_group": "C2/m", "property": "magnetic ground state among collinear orders", "method": {"name": "r²SCAN", "program": "dft", "known_error": "On metals with no moment on V to Ni or in an f shell in our tests, it told rightly whether a magnet has a net moment or is an antiferromagnet in 4 of 7, gave moments to 7 of 18 that have no magnetic order, and made weak magnets' moments several times too large. Its competing phases and elements may have used any of our builds. Put on one zero, their energies agreed within 0.13 meV per atom in nine of ten, but about one magnetic run in fifty ended in another state."}, "notes": ["The moments are spins alone, and a site's is that within a sphere whose radius is about 0.4 of its atom's shortest bond.", "A label such as Ca1 counts that element's sites, in the structure's order.", "The values with spin–orbit coupling rest on a further run, with no atom moved and the spins started along c. All the others leave it out.", "The polarisation is averaged over about 0.1 eV."], "caution": "Some of these results are doubtful; see the notes after them.", "values": {"magnetic_order": "ferromagnetic", "kind_of_order_is_decided_in_this_method": true, "net_moment_μB_per_formula_unit": 1.64, "magnetisation_T": 0.052, "site_moments_μB": {"Ca1": 0.08, "Ca2": 0.04, "Ca3": 0.08, "Ca4": 0.07, "In": -0.05}, "spin_polarisation_at_fermi_level_percent": 20, "with_spin_orbit": {"net_spin_moment_μB_per_formula_unit": 1.65}, "without_it_on_the_same_k_points": {"net_spin_moment_μB_per_formula_unit": 1.65}, "list_of_orders": [{"order": "parallel spins", "energy_meV_per_magnetic_atom": -2.0}, {"order": "no moments", "energy_meV_per_magnetic_atom": 0}]}, "structure": {"cell": {"a": 19.229, "b": 5.352, "c": 7.479, "beta": 107.03}, "sites": [["Ca", "4i", 0.0955, 0, 0.4474], ["Ca", "4i", 0.1614, 0, 0.9511], ["Ca", "4i", 0.2978, 0, 0.7047], ["Ca", "4i", 0.4717, 0, 0.2163], ["In", "2a", 0, 0, 0], ["Sn", "4i", 0.3105, 0, 0.2906]], "relaxed_in": "r²SCAN", "starting_structure": "a calculated one from the Alexandria database"}, "ground_state": {"method": "r²SCAN", "program": "dft", "energy_above_hull_meV_per_atom": 63}, "notes_on_the_results": {"notes": ["By their coarse meshes of k-points, the list's energies can be several meV off.", "DFT often gives a metal weak moments that the real one lacks, so this one's may not be real.", "This is the lowest state found from eight collinear starts. The list's distances and energies, per Ca or In atom, are from rougher runs with fewer k-points, on the structure relaxed from parallel spins. With the two compared states relaxed and with the full k-points, the best other state lies 5.2 meV per Ca or In atom higher."]}}